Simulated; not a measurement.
{"material": "amorphous Sn₇₃Al₂₇ oxide", "nominal_atomic_percent": {"Al": 9.42, "O": 65.1, "Sn": 25.48}, "how_its_cells_were_made": "The learned potential PET-MAD-S 1.6 cooled 6 melts of about 102 atoms (starting temperature 3400 to 3900 K) at 75 to 86 K/ps, with its pressure corrected to DFT's, to 45% of their starting temperature, and then to 300 K in a few ps. VASP, in r²SCAN+rVV10 without spin, then relaxed each glass's atoms and volume at 0 K. Springs kept the hot anions from pairing. So fast a quench leaves more disorder than a real glass has, and the composition may really crystallise or unmix.", "cell": "Number 4 of 6. One cell's values scatter about the glass's.", "atoms_in_the_cell": {"Al": 8, "O": 64, "Sn": 26}, "structure": {"method": "A learned potential's quench, last relaxed in r²SCAN+rVV10 by our DFT code.", "cubic_cell_side_angstrom": 10.65, "positions_angstrom": {"Al": [[9.09, 8.53, 5.92], [3.22, 3.45, 9.78], [7.05, 3.43, 1.09], [7.74, 6.35, 0.78], [9.31, 5.01, 2.71], [4.86, 8.21, 0.66], [3.54, 2.35, 3.72], [5.32, 5.21, 0.05]], "O": [[1.35, 3.65, 0.07], [2.64, 5.6, 3.32], [0.44, 8.71, 9.51], [0.1, 5.24, 6.63], [3.54, 1.82, 5.49], [5.9, 6.84, 0.78], [5.94, 8.94, 3.12], [7.81, 1.7, 7.61], [0.69, 1.02, 9.75], [9.68, 8.71, 4.18], [1.42, 8.38, 2.92], [1.12, 6.44, 0.78], [7.11, 4.87, 0.02], [4.25, 8.49, 9.64], [7.42, 8.66, 8.98], [5.58, 4.26, 1.83], [1.22, 5.98, 8.81], [1.77, 3.62, 5.52], [6.87, 1.77, 1.72], [5.07, 3.6, 9.63], [8.86, 6.75, 9.68], [7.67, 6.21, 2.71], [7.45, 1.6, 4.71], [10.08, 3.57, 8.93], [9.63, 5.68, 4.34], [5.68, 0.78, 8.96], [3.52, 5.0, 0.14], [5.24, 9.97, 0.67], [7.74, 2.6, 10.19], [8.03, 10.35, 2.59], [0.39, 4.38, 2.77], [7.65, 4.77, 7.81], [2.43, 10.13, 0.35], [3.33, 1.82, 10.53], [0.18, 1.19, 7.14], [3.48, 5.66, 6.89], [1.59, 6.94, 5.2], [8.75, 6.98, 6.84], [8.54, 10.08, 6.62], [2.88, 0.18, 8.08], [4.95, 6.76, 4.21], [5.87, 10.33, 6.31], [10.46, 9.42, 1.26], [8.73, 0.03, 9.54], [4.86, 1.11, 3.51], [9.37, 5.46, 1.02], [3.69, 9.02, 4.87], [9.98, 0.93, 4.18], [10.04, 1.74, 1.31], [5.51, 6.07, 9.02], [2.54, 3.31, 8.09], [5.47, 2.92, 6.89], [3.47, 7.79, 1.64], [8.15, 8.1, 1.1], [9.6, 3.2, 5.97], [8.25, 3.6, 2.54], [7.49, 8.14, 5.03], [5.75, 7.67, 7.04], [4.49, 3.8, 4.38], [0.08, 8.81, 6.83], [2.52, 8.21, 7.65], [6.99, 4.71, 5.14], [1.68, 0.6, 2.78], [2.68, 2.88, 2.3]], "Sn": [[0.96, 5.17, 4.54], [4.11, 7.15, 8.1], [6.01, 0.1, 2.26], [0.25, 9.97, 3.2], [5.55, 8.53, 5.22], [9.55, 1.83, 9.98], [1.62, 8.38, 0.84], [5.9, 5.12, 3.59], [7.28, 6.76, 8.27], [10.55, 5.33, 10.08], [1.06, 10.18, 8.17], [7.94, 8.31, 3.09], [1.04, 7.03, 7.15], [8.69, 5.05, 6.03], [7.13, 10.43, 8.08], [3.68, 3.77, 6.36], [6.64, 3.11, 8.55], [5.55, 1.45, 5.47], [8.62, 1.65, 2.84], [9.21, 8.85, 10.25], [9.06, 1.28, 6.0], [2.12, 4.75, 1.6], [3.07, 7.55, 3.72], [0.65, 3.26, 7.27], [3.98, 10.65, 9.72], [1.64, 1.45, 0.97]]}}, "density": {"method": "The volume that VASP's r²SCAN+rVV10 gave after the learned potential's quench.", "known_error": "It was 4% from the measured density (root mean square) in 45 oxide glasses and dense films.", "g_per_cm3": 5.95}, "thermal_conductivity": {"method": "Calculated by the harmonic theory of Allen and Feldman, in r²SCAN+rVV10 without spin, by our plane-wave PAW DFT code. That relaxed the cell's atoms again at its volume, to 0.003 eV/Å, and found its force constants by perturbation theory, at 500 eV and Γ. They were interpolated to 4×4×4 wavevectors, with the long-ranged forces of the Born charges. A mode's diffusivity sums its couplings to the others by the heat flux, and we gave that sum's delta function a Gaussian's standard deviation of 1.3 meV, which is four spacings of the lower half of the modes. The modes have Bose–Einstein statistics, and the structure is frozen at every temperature. Anharmonicity, the long free paths of sound waves, any electrons' heat and a film's interfaces are left out.", "known_error": "It usually reads low, and it failed its check on films. For about 55 bulk oxide glasses at room temperature, it gave a median 0.8 of the measured value, and 0.65 to 1.1 for eight in ten. About a quarter of those were measured as diffusivities, which we multiplied by our own heat capacities. For 19 oxide and nitride films the median was 0.8 too, but that range was 0.5 to 1.6, and it predicted the changes between one laboratory's films no better than assuming none. In–Zn and In–Ga–Zn oxides read 0.45 to 0.75, and no oxide of Hf or Zr could be checked. Other temperatures are nearly unchecked, and the cold values can be much lower still, as Si₃N₄'s was at 100 K.", "at_300_k_w_per_m_k": 0.862, "along_x_y_and_z_at_300_k_w_per_m_k": [0.847, 0.875, 0.864], "by_temperature_w_per_m_k": {"100 K": 0.432, "150 K": 0.596, "200 K": 0.715, "250 K": 0.801, "300 K": 0.862, "400 K": 0.939, "500 K": 0.983, "600 K": 1.01}}, "dielectric_response": {"method": "Perturbation theory in r²SCAN+rVV10 by our DFT code, on a shifted 2×2×2 mesh, with the ions' part from the harmonic modes at Γ. One soft mode can dominate that part in a cell.", "known_error": "These weren't themselves checked against measurements. In 356 oxide cells both constants were a median 2% above those of a method in VASP, whose static constant erred by about 25% against measured oxides. That one was 1.6 to 1.8 times too high for five of nine films with much La or Zr, and only 0.4 to 0.6 of the four highest measured constants, those of Nb₂O₅, SrTa₂O₆, LaLuO₃ and a bismuth borate.", "electronic_dielectric_constant": 3.98, "static_dielectric_constant": 13.5, "mean_born_charges_e": {"Al": 3.01, "O": -2.02, "Sn": 4.05}}, "run_times": ["r²SCAN+rVV10 relaxation, perturbation theory with a field and Allen–Feldman sums in our DFT code (98 atoms): 513 s on 16 vCPUs (AMD EPYC)."]}